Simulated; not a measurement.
{"formula": "PdAu7", "space_group": "Fm-3m", "property": "optical response and colour of a metal", "method": {"name": "r²SCAN", "program": "dft", "known_error": "In our tests on 21 metals, its reflectance near 633 nm missed the measured one by 4 percentage points in the median, but by 19 to 28 in copper, TiN and AuAl₂, and in an earlier test by 38 in VN."}, "notes": ["The spectrum is that of independent particles, without local fields or spin–orbit coupling. The free electrons' damping isn't calculated, but taken as 0.1 eV. The transitions between bands are smeared by 0.1 eV, and their lifetimes, which would smooth peaks and dips, are left out.", "A reflectance is a flat surface's at normal incidence, and the colour is that of its mirror reflection in daylight. They and ε are means over polarisations. The film is free-standing and has that mean ε, and the sunlight is AM1.5G. The sphere is far smaller than the wavelength, and a value for a range is a mean over photon energy.", "r²SCAN puts the filled d bands of Au too high, so any transitions from them begin too low, in a true metal by some tenths of an eV.", "The lowest plasmon is taken as the first energy at which ε₁ rises through zero with an ε₂ under 2, or under 5 if that zero is sharp. The strongest peak of energy loss can lie far higher. Over 8 eV ε₁ often grazes zero, so the plasmon can be many eV wide, and another zero could have counted. Its energy hasn't been tested against measurement."], "structure": {"cell": {"a": 8.191}, "sites": [["Pd", "4a", 0, 0, 0], ["Au", "4b", 0.5, 0.5, 0.5], ["Au", "24d", 0, 0.25, 0.25]], "relaxed_in": "r²SCAN", "starting_structure": "a calculated one from the Alexandria database"}, "values": {"unscreened_plasma_energy_of_free_electrons_eV": 6.85, "lowest_plasmon_eV": 21.02, "interband_onset_eV": null, "reflectance_percent": {"450 nm": 55, "550 nm": 58, "633 nm": 67, "650 nm": 70}, "permittivity_at_633_nm": {"ε1": -9.2, "ε2": 9.2}, "interband_ε2": {"0.5 eV": 139, "0.75 eV": 30, "1 eV": 14, "1.25 eV": 14, "1.5 eV": 12, "2 eV": 8.8, "3 eV": 7.2, "5 eV": 4.9}, "plasmonic_quality_−ε1/ε2_at_633_nm": 1.0, "colour_CIELAB": {"L*": 82, "a*": 3, "b*": 5, "C*": 6}, "sunlight_absorbed_by_an_opaque_piece_percent": 27, "daylight_through_a_10_nm_film_percent": 37, "absorption_of_a_small_sphere_in_water_um2_per_um3": {"400 to 700 nm": 27, "700 to 1350 nm": 3.2}, "mean_interband_ε2_from_800_to_2500_nm": 29}, "ground_state": {"method": "r²SCAN", "program": "dft", "energy_above_hull_meV_per_atom": 3, "magnetic_order": "none"}, "notes_on_the_results": {"notes": ["The mean ε₁ first rises through zero at 5.12 eV, but with an ε₂ of 4.8 that is too damped to count as a plasmon. With such a loss a zero counts only if its width is under a fifth of its energy, and this one's width is more than that energy. The lowest zero that is sharp, or has little loss, is the plasmon at 21.02 eV.", "The mean ε₂ of the transitions between bands is already over 1 at 0.3 eV, the lowest energy that is looked at, so no onset is given. A clear window, in which it stays under 1 just above the plasmon, is looked for only where the plasmon lies under 5 eV.", "The absorption of a small sphere of it in water has no strong, clear peak between 0.5 and 5 eV, but rises to 74 μm² per μm³ by 5 eV. The sphere's plasmon needs ε₁ near −3.5 and a small ε₂."]}, "run_times": {"this_property": ["r²SCAN single point with independent-particle optics (8 atoms, 432 k-points, 124 bands, k·p interpolation between the k-points): 48 s on 4 vCPUs (AMD EPYC)."]}}